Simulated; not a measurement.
{"formula": "Ag3In(PO4)2", "space_group": "C2/m", "property": "Seebeck coefficient against doping and temperature", "of": {"carriers": "electrons"}, "method": {"name": "Boltzmann equation at a constant relaxation time, on HSE06's bands with spin–orbit coupling, as our own script fitted them to its levels and r²SCAN's", "program": "The DFT code and BoltzTraP2 26.3.1"}, "notes": ["BoltzTraP2 interpolated the bands from 168 k-points that symmetry leaves distinct, and misses further points near the edges by about 1 meV.", "Each mass is that of one parabolic band with as many electrons and the same conductivity or Seebeck coefficient.", "The values without an axis are for grains of all orientations side by side. In so low a symmetry the axes are the conductivity's principal ones, which are found anew at each doping and temperature.", "While one sign of carrier conducts, the coefficient depends on how the relaxation time changes with energy, and not on its length. The second set of values has scattering in proportion to the density of states, which in doped crystals missed measurements by more, nearly always falling short, and sometimes had the wrong sign.", "The highest power factor is sought among the dopings of 10¹⁷ to 10²¹ per cm³ that give the coefficient the carriers' own sign, and leave the Fermi level within 0.5 eV of the gap.", "Doping only moves the Fermi level in the static crystal's bands, which is crude at 10²¹ per cm³. Phonon drag and polarons are left out, and whether the crystal can be so doped or so heated isn't calculated.", "The remaining notes are on the crystal's structure and ground state.", "r²SCAN puts Cu's and Ag's filled d levels too high, so such a compound's gap is typically 0.8 to 1.5 eV too narrow, and can close."], "caution": "Some of these results are doubtful; see the notes after them.", "structure": {"cell": {"a": 8.731, "b": 5.52, "c": 7.36, "beta": 94.56}, "sites": [["Ag", "2a", 0, 0, 0], ["Ag", "4i", 0.338, 0, 0.83], ["In", "2c", 0, 0, 0.5], ["P", "4i", 0.3385, 0, 0.2926], ["O", "4i", 0.2383, 0, 0.4528], ["O", "4i", 0.2415, 0, 0.1089], ["O", "8j", 0.0545, 0.274, 0.7032]], "relaxed_in": "r²SCAN", "starting_structure": "a calculated one from the Materials Project"}, "values": {"net_doping_per_cm3": [1e+18, 1e+19, 1e+20, 1e+21], "seebeck_coefficient_microvolt_per_K": {"300 K": [-386, -197, -61, null], "600 K": [-477, -282, -113, null], "900 K": [-531, -334, -153, null]}, "seebeck_coefficient_with_scattering_by_density_of_states_microvolt_per_K": {"300 K": [-337, -155, -39, null], "600 K": [-428, -235, -78, null], "900 K": [-480, -285, -111, null]}, "seebeck_coefficient_by_axis_microvolt_per_K": {"best conducting": {"300 K": [-386, -197, -61, null], "600 K": [-477, -282, -113, null], "900 K": [-531, -334, -154, null]}, "second": {"300 K": [-386, -197, -61, null], "600 K": [-477, -282, -113, null], "900 K": [-531, -335, -154, null]}, "third": {"300 K": [-386, -197, -61, null], "600 K": [-477, -282, -113, null], "900 K": [-531, -334, -153, null]}}, "conductivity_over_relaxation_time_1e18_per_ohm_m_s": {"300 K": [0.064, 0.63, 6.0, null], "600 K": [0.062, 0.62, 5.9, null], "900 K": [0.06, 0.6, 5.8, null]}, "conductivity_over_relaxation_time_by_axis_1e18_per_ohm_m_s": {"best conducting": {"300 K": [0.07, 0.7, 6.6, null], "600 K": [0.068, 0.68, 6.5, null], "900 K": [0.066, 0.66, 6.4, null]}, "second": {"300 K": [0.066, 0.66, 6.3, null], "600 K": [0.064, 0.64, 6.2, null], "900 K": [0.063, 0.62, 6.0, null]}, "third": {"300 K": [0.055, 0.55, 5.2, null], "600 K": [0.053, 0.53, 5.1, null], "900 K": [0.052, 0.52, 5.0, null]}}, "fermi_level_above_the_conduction_band_bottom_eV": {"300 K": [-0.05, 0.02, 0.17, null], "600 K": [-0.16, -0.03, 0.16, null], "900 K": [-0.28, -0.1, 0.14, null]}, "conductivity_mass_in_electron_masses": {"300 K": [0.44, 0.44, 0.47, null], "600 K": [0.46, 0.46, 0.47, null], "900 K": [0.47, 0.47, 0.48, null]}, "seebeck_mass_in_electron_masses": {"300 K": [0.43, 0.44, 0.45, null], "600 K": [0.44, 0.44, 0.45, null], "900 K": [0.45, 0.45, 0.45, null]}, "highest_power_factor_over_relaxation_time_1e10_W_per_m_K2_s": {"300 K": 2.7, "600 K": 7.7, "900 K": 14}, "doping_at_that_power_factor_per_cm3": {"300 K": 3e+19, "600 K": 7e+19, "900 K": 1e+20}, "seebeck_coefficient_at_that_power_factor_microvolt_per_K": {"300 K": -132, "600 K": -134, "900 K": -133}, "gap_of_these_bands_eV": 2.96}, "ground_state": {"method": "r²SCAN", "program": "dft", "energy_above_hull_meV_per_atom": 5, "magnetic_order": "none"}, "notes_on_the_results": {"notes": ["The bands are r²SCAN's, corrected by a fit to HSE06's own levels at 41 k-points. Near the edges the fit misses a point that is left out of it by about 2 meV, on average.", "The bands have a gap of 2.96 eV, against a gap of 1.76 eV in r²SCAN with spin–orbit coupling.", "Within 0.3 eV of their bottom, the conduction bands have minima at Γ (one valley).", "A null Seebeck coefficient at one doping is where the Fermi level would lie over 0.5 eV beyond the gap, which wasn't calculated."], "on_the_method": {"known_error": "In our only tests with gaps over 1 eV in r²SCAN, on three oxides and TiCoSb, whose gaps reach 2.2 eV, it fell short of all 14 measured coefficients, typically by a third."}}, "run_times": {"this_property": ["r²SCAN+SOC single point with band energies, 5 runs (14 atoms, 48 k-points): from 11 s (bands at 11 k-points) to 29 s (bands at 72 k-points) on 16 vCPUs (AMD EPYC), summing to 91 s.", "Gaussian-process model of a hybrid's correction to the bands, 3 runs: 1 to 2 s each on 4 vCPUs (Intel Xeon), summing to 5 s.", "HSE06+SOC single point with band energies, 2 runs (14 atoms, 24 k-points, light settings): 2.3 min (bands at 12 k-points) and 2.5 min (bands at 18 k-points) on 16 vCPUs (AMD EPYC).", "BoltzTraP2, band interpolation and Boltzmann transport (14 atoms, 8 bands, 168 irreducible k-points): 9 s on 4 vCPUs (Intel Xeon).", "BoltzTraP2, band interpolation and search for valleys (14 atoms, 8 bands, 168 irreducible k-points): 4 s on 4 vCPUs (Intel Xeon).", "Together these used 1.7 vCPU-hours."]}}